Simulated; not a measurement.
{"formula": "K2Na2Sb2F10·3H2O", "space_group": "Cmcm", "property": "orbital make-up of the electronic states", "method": {"name": "r²SCAN, with Löwdin's projections of the states", "program": "our DFT code", "known_error": "In our tests on 61 crystals, our DFT code and VASP agreed within 0.05 eV on a centre and 1 point on a share nine times in ten, but another choice of orbitals often changes a share by 10 to 60% of itself, and typically moves a centre by 0.1 eV, or by 0.3 for an early metal's d and 0.7 for a metal's p."}, "notes": ["Our DFT code projects the states on free atoms' orbitals, made orthogonal by Löwdin's method, and our own script averages over energy, so counts and shares are approximate.", "A shell's centre is the mean energy of the middle 80% of its filled states, over all its element's atoms, and its marks are the means around their 10% and 90% points. Its count includes its share of the bonds, so a formally empty shell has one too.", "What a shell has below the lowest energy that is counted, as in the 2s bands of N, O and F, is left out, so its count can be short.", "Energies are from the valence-band top, and states are counted down to −12 eV, or −17 for K 3p and Sb 5s. A shell may have gaps between its marks, so its centre is a mean and needn't be a level. Weight in a distant band can pull a mark far out, and the centre too.", "The shares of the highest filled and the lowest empty state are means over any states that are degenerate with them. Those within 0.3 eV can differ, since a flatter band nearby can outweigh that state.", "The rest of the states lies in shells that aren't named, such as most elements' outer s, or in no orbital, as between the atoms. Most metals' empty p shells aren't projected on, so their neighbours' counts and shares take in part of that weight.", "These states are calculated without spin–orbit coupling, which would split Sb 5p.", "The remaining notes are on the crystal's structure and ground state.", "The gap in r²SCAN is typically 20 to 30% too narrow, by our tests."], "values": {"filled_shells": {"K 3p": {"electrons_per_atom": 6.0, "centre_eV": -11.16, "lower_mark_eV": -11.2, "upper_mark_eV": -11.1}, "Sb 5s": {"electrons_per_atom": 1.6, "centre_eV": -5.25, "lower_mark_eV": -8.4, "upper_mark_eV": -0.1}, "Sb 5p": {"electrons_per_atom": 1.2, "centre_eV": -3.85, "lower_mark_eV": -5.1, "upper_mark_eV": -0.3}, "O 2p": {"electrons_per_atom": 5.0, "centre_eV": -3.66, "lower_mark_eV": -7.3, "upper_mark_eV": -1.5}, "H 1s": {"electrons_per_atom": 0.4, "centre_eV": -6.96, "lower_mark_eV": -7.3, "upper_mark_eV": -4.2}, "F 2p": {"electrons_per_atom": 5.7, "centre_eV": -3.35, "lower_mark_eV": -5.3, "upper_mark_eV": -2.3}}, "shares_within_0.3_eV_of_the_valence_band_top_percent": {"F 2p": 48, "Sb 5s": 36, "Sb 5p": 12, "the rest": 4}, "shares_within_0.3_eV_of_the_conduction_band_bottom_percent": {"Sb 5p": 50, "F 2p": 11, "H 1s": 8, "O 2p": 2, "Sb 5s": 1, "the rest": 28}, "shares_of_the_highest_filled_state_percent": {"F 2p": 49, "Sb 5s": 37, "Sb 5p": 12, "the rest": 2}, "shares_of_the_lowest_empty_state_percent": {"Sb 5p": 48, "F 2p": 10, "H 1s": 9, "O 2p": 1, "Sb 5s": 1, "the rest": 32}}, "structure": {"cell": {"a": 8.488, "b": 8.591, "c": 17.304}, "sites": [["K", "8e", 0.2379, 0, 0], ["Na", "8f", 0, 0.2598, 0.1164], ["Sb", "8f", 0, 0.259, 0.6319], ["O", "4c", 0, 0.3223, 0.25], ["O", "8g", 0.2376, 0.0152, 0.25], ["H", "8g", 0.0923, 0.3906, 0.25], ["H", "16h", 0.169, 0.0268, 0.2056], ["F", "8f", 0, 0.0055, 0.6282], ["F", "8f", 0, 0.2149, 0.5185], ["F", "8f", 0, 0.4826, 0.5893], ["F", "16h", 0.2384, 0.2527, 0.6033]], "relaxed_in": "r²SCAN", "starting_structure": "a calculated one from the Materials Cloud three-dimensional crystals database, as copied in the data set Massive Atomic Diversity"}, "ground_state": {"method": "r²SCAN", "program": "our DFT code", "energy_above_hull_meV_per_atom": 0, "magnetic_order": "none"}, "notes_on_the_results": {"notes": ["The highest energy at which K 3p holds most of the states is −11.11 eV, and the next band begins 2.60 eV above that."]}, "run_times": {"this_property": ["Our DFT code, r²SCAN single point with density of states (50 atoms, 48 k-points, 324-point k-mesh for the density of states): 60 s on 16 vCPUs (AMD EPYC)."]}}